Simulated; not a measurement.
{"step": "HCHO* → CH2* + O*", "covered_by": "O*, 12 in the cell, or 11.8 a nm²", "face": "Ru(0001)", "about": "Part of a network of reactions for the thermal atomic layer deposition of Ru on itself. The slab was cut from the crystal at rev-vdW-DF2's lattice (a = 2.711, c = 4.276 Å), and is 6.4 Å thick, with its lowest 50% of atoms held. In rev-vdW-DF2's tests of this slab with Cl, CO and an adatom, a finer k-mesh than the energies' moved an energy of adsorption by up to 0.01 eV (0.5%), a wider cell (where the site was the same) by 0.01 eV (0.6%), and more held layers by 0.07 eV (3.3%), where the percentages are of those energies' mean size.", "method": "Plane-wave PAW DFT in our DFT code. rev-vdW-DF2 made the structures and vibrations, from starts that learned potentials proposed, and r²SCAN+rVV10, optB88-vdW and RPBE are single points on those structures. optB88-vdW is close kin to rev-vdW-DF2, so their agreement shows little. RPBE has no dispersion, so it binds large fragments too weakly, to the slab and to each other. A star marks what is adsorbed. Energies are electronic, with no zero-point energy unless they say so. PET-MAD ran with D3 dispersion. The slab is Ru64, with its lowest 32 atoms held, in a cell of 1.02 nm² by 22.5 Å, with a dipole correction. Its k-mesh is 2×2 shifted for structures and 3×3 shifted for energies, which are extrapolated from a Gaussian smearing of 0.2 eV. Each energy had a search for lower electronic states. rev-vdW-DF2's also tested for a magnet, and the other methods have spin only where it found one. In a bond or a structure the slab's atoms are marked (s) and the layer's (l), and z is from the slab's highest atom under the layer alone. Atoms count as bonded within 1.22 times the sum of their covalent radii plus 0.1 Å, and hollows of different stacking aren't told apart. Wavenumbers are with the slab held still, so by the reduced mass the stretch of a bond to one of its atoms is too low, by up to about half where that atom is much the lighter. The layer is held still too, so the stretch of a heavy atom's bond to one of its light atoms can be several times too low. The layer's copies are spectators, and whatever the equation names is added to them. Every structure has that same count, which stay whole on the slab but are arranged anew, and its energy is taken against the layer alone, as its own search arranged it, which needn't be the lowest way. What is added can squeeze the spectators into the rest of a small cell, which can cost more than on a wide face at this coverage. Only a metal atom that is added, bare or in a complex, may bond to spectators, and not if one of its ligands is their like. Any other bond to one counts as another species, and so as another step. Whether such a layer would form, or last at a process's temperature, isn't tested here. Each reactant and product is at its lowest found, in a cell of its own with the whole layer.", "the_layer_alone_in_rev-vdW-DF2": {"copies_by_their_bonds": {"O to 3 Ru": 12}}, "search": "The learned potential PET-MAD began 18 scans and 40 guesses with the bonds half made, tried tops in 112 further arrangements of the spectators, and refined the lowest. DFT tried 3 of its lowest paths, and a lower one may exist. Moves between sites, of the spectators too, are taken to be faster than the step.", "known_errors": ["Against 15 barriers of small molecules on Ru, Rh, Ir and NiAl, derived from measurements (three are those of functionals that match molecular beams, one of them RPBE), the mean absolute error was 0.41 eV (46% of the mean size) in rev-vdW-DF2, 0.50 (55%) in r²SCAN+rVV10, 0.35 (39%) in optB88-vdW and 0.16 (18%) in RPBE. On average rev-vdW-DF2 put the 7 from the gas 0.56 eV (77%) too low, the 5 splittings on the surface 0.29 eV (31%) too low and the 3 recombinations 0.28 eV (22%) too high. In rev-vdW-DF2, 29 differences between them of over 0.2 eV (0.87 on average) were 58% off, and 86% had the right sign. So rev-vdW-DF2 missed our pass mark (0.2 eV and 25%, with differences under 50% off and 85% right in sign). RPBE met it. Trends between faces are barely tested. No measured case had a halogen, a precursor or a large ligand, or was on Mo or a silicide.", "That check is of clean faces. Among spectators only two values were checked, water's binding among O on Ru and CO's barrier to burning among O on Rh (with 0.44 of a layer, against the measured 0.5), and the mean absolute error was 0.18 eV (20% of the mean size) in rev-vdW-DF2, 0.33 (37%) in r²SCAN+rVV10, 0.18 (21%) in optB88-vdW and 0.27 (30%) in RPBE. These are too few for a pass.", "A lower arrangement may exist. A fragment that is no step's reactant has seldom had such a start.", "Of 161 random states and tops on covered faces, a search twice as long from another seed found one lower by over 0.1 eV for 29 (18%), by 1.12 eV at most, and only a higher one for 25. It found one for 1 of the 2 that had none.", "In 14 random cases with no spin in the narrower cells, VASP's r²SCAN+rVV10 gave the saddles' heights over their two ends within 0.008 eV of this program's on average (1.0% of their mean size), and 0.04 eV at worst."], "outcome": "The top is a saddle that was converged on DFT's forces, with a negative curvature along its mode. DFT relaxations from its two sides gave the structures before and after it. Those could stop at 0.05 eV/Å, so either may be a shelf and no true minimum.", "top_above_the_reactants_eV": {"covered": {"rev-vdW-DF2": 1.31, "r²SCAN+rVV10": 1.32, "optB88-vdW": 1.3, "RPBE": 1.4, "range": "0.10 eV, 8% of their mean size (0.02 eV without RPBE)"}, "clean": {"rev-vdW-DF2": 0.83, "r²SCAN+rVV10": 0.89, "optB88-vdW": 0.82, "RPBE": 0.85}}, "top_above_the_free_molecule_eV": {"covered": {"rev-vdW-DF2": 0.8, "r²SCAN+rVV10": 0.54, "optB88-vdW": 0.83, "RPBE": 1.85, "range": "1.31 eV, 130% of their mean size (0.29 eV without RPBE)", "signs": "agree"}, "clean": {"rev-vdW-DF2": -0.56, "r²SCAN+rVV10": -0.72, "optB88-vdW": -0.54, "RPBE": 0.26}}, "top_above_the_products_eV": {"covered": {"rev-vdW-DF2": 1.27, "r²SCAN+rVV10": 1.36, "optB88-vdW": 1.19, "RPBE": 1.35, "range": "0.17 eV, 13% of their mean size (0.17 eV without RPBE)"}, "clean": {"rev-vdW-DF2": 2.01, "r²SCAN+rVV10": 2.24, "optB88-vdW": 1.9, "RPBE": 1.87}}, "reaction_energy_eV": {"covered": {"rev-vdW-DF2": 0.04, "r²SCAN+rVV10": -0.04, "optB88-vdW": 0.11, "RPBE": 0.05, "range": "0.15 eV, of values near zero (0.15 eV without RPBE)", "signs": "differ"}, "clean": {"rev-vdW-DF2": -1.17, "r²SCAN+rVV10": -1.35, "optB88-vdW": -1.08, "RPBE": -1.02}}, "rise_of_the_top_from_the_clean_face_eV": {"rev-vdW-DF2": 1.36, "r²SCAN+rVV10": 1.26, "optB88-vdW": 1.38, "RPBE": 1.6, "range": "0.34 eV, 24% of their mean size (0.12 eV without RPBE)", "signs": "agree"}, "rates": {"about": "By transition-state theory, at kT/h over the highest in free energy of the top and the two sides, with no tunnelling, diffusion or count of equivalent paths. Where two fragments meet, a constant is per site, and is to be multiplied by both coverages. The adsorbate's atoms vibrate harmonically on a rigid slab, with imaginary modes and those under 50 cm⁻¹ raised to that, which understates the entropy of what is loosely bound. They leave out the layer's own vibrations and the entropy of its arrangements.", "°C": [200, 300, 400], "forward": {"rev-vdW-DF2_zero_point_change_to_the_top_eV": -0.07, "rev-vdW-DF2_prefactor_over_the_top_at_300_°C_per_s": "8.6e+12", "log10_rate_constant_per_s": {"rev-vdW-DF2": [-0.3, 2.0, 3.7], "r²SCAN+rVV10": [-0.4, 2.0, 3.7], "optB88-vdW": [-0.1, 2.2, 3.8], "RPBE": [-1.2, 1.3, 3.1], "range": [1.1, 0.9, 0.7], "range_without_RPBE": [0.3, 0.2, 0.1]}}, "backward": {"rev-vdW-DF2_zero_point_change_to_the_top_eV": 0.03, "rev-vdW-DF2_prefactor_over_the_top_at_300_°C_per_s": "5.0e+12", "log10_rate_constant_per_s": {"rev-vdW-DF2": [-1.2, 1.3, 3.0], "r²SCAN+rVV10": [-2.1, 0.5, 2.3], "optB88-vdW": [-0.3, 2.0, 3.6], "RPBE": [-2.0, 0.6, 2.4], "range": [1.8, 1.5, 1.3], "range_without_RPBE": [1.8, 1.5, 1.3]}}, "from_the_gas": {"about": "Of an ideal gas that is trapped at every collision, and then either leaves or takes this step, on 15 sites a nm². It assumes a free way to where the path begins, which may be a ready hole in the layer, so the real chance may be orders of magnitude lower.", "collisions_per_site_and_s_at_10_Pa": [15000.0, 13000.0, 12000.0], "log10_chance_per_collision_if_the_way_in_is_free": {"rev-vdW-DF2": [-13.6, -12.0, -10.8], "r²SCAN+rVV10": [-10.8, -9.6, -8.8], "optB88-vdW": [-13.9, -12.2, -11.0], "RPBE": [-24.8, -21.2, -18.7], "range": [14.0, 11.6, 9.9], "range_without_RPBE": [3.1, 2.6, 2.2]}}}, "in_rev-vdW-DF2": {"apart": {"HCHO*": "C to 1 Ru; O to 2 Ru", "CH2*": "C to 3 Ru", "O*": "O to 3 Ru"}, "along_the_path": {"before": {"eV_against_the_top_on_the_structures_mesh": -1.03, "parting_C1–O4_Å": 1.4, "bonded": "C to 1 Ru; O to 2 Ru"}, "top": {"eV_against_the_top_on_the_structures_mesh": 0.0, "parting_C1–O4_Å": 2.06, "bonded": "C to 1 Ru; O to 3 Ru"}, "after": {"eV_against_the_top_on_the_structures_mesh": -1.15, "parting_C1–O4_Å": 3.62, "bonded": "C to 2 Ru; O to 3 Ru"}}, "at_the_top": {"bonds_to_the_slab_Å": {"C1–Ru(s)": [1.99], "O4–Ru(s)": [2.03, 2.04, 2.22]}, "own_bonds_Å": {"C1–H2": 1.09, "C1–H3": 1.1}, "bader_charge_e": -0.63, "bader_charges_e": {"C1": -0.1, "H2": 0.13, "H3": 0.11, "O4": -0.77}, "work_function_eV": {"the_layer_alone": 6.48, "with_it": 6.08}, "wavenumbers_cm-1": "381i 205 343 350 520 547 663 780 992 1344 2993 3112", "to_the_nearest_spectators_Å": ["H2–O(l) 2.03", "C1–O(l) 2.48", "C1–O(l) 3.02"], "structure_Å": "C1 0.00 0.00 1.95; H2 -0.66 -0.71 2.45; H3 0.46 0.75 2.59; O4 -1.60 1.19 1.42; Ru(s) 0.87 -0.28 0.17; Ru(s) -1.79 -0.17 -0.09; Ru(s) -3.04 2.02 -0.04; Ru(s) -0.53 2.04 -0.08; O(l) -1.78 -1.76 1.12; O(l) 2.31 0.53 1.24; O(l) 0.82 2.80 1.17"}}, "notes": ["In RPBE the reactant lies above the free molecule at this structure, so barriers and rates from that state mean little there."], "run_times": ["a search for a fragment's layers with the learned potential PET-MAD (82 atoms): 707 s on 16 vCPUs (AMD EPYC).", "anneals by molecular dynamics, and relaxations with a learned potential, and not DFT (76 atoms): 113 s on one shared H100.", "relaxations with a learned potential, and not DFT (76 atoms): 1 s on one shared H100.", "rev-vdW-DF2 relaxation of a slab in our DFT code, 5 runs (76 atoms): 34 to 55 s each on 16 vCPUs (AMD EPYC).", "rev-vdW-DF2 single point on a slab in our DFT code, with a search for lower electronic states, 3 runs (76 to 80 atoms): 17 to 352 s each on 16 vCPUs (AMD EPYC, Intel Xeon).", "a search for a fragment's poses with the learned potential PET-MAD (68 atoms): 86 s on 16 vCPUs (AMD EPYC).", "a search for a step's saddles with the learned potential PET-MAD, 2 runs (68 to 80 atoms): 395 to 1,273 s each on 16 vCPUs (AMD EPYC, Intel Xeon).", "a search for a fragment's poses among spectators with the learned potential PET-MAD (80 atoms): 312 s on 16 vCPUs (AMD EPYC).", "rev-vdW-DF2 search for a saddle and its ends in our DFT code, with the learned potential PET-MAD choosing the steps (80 atoms): 884 s on 16 vCPUs (AMD EPYC).", "r²SCAN+rVV10 single point on a slab in our DFT code, with a search for lower electronic states, 2 runs (76 to 80 atoms): 132 to 324 s each on 16 vCPUs (AMD EPYC, Intel Xeon).", "optB88-vdW single point on a slab in our DFT code, with a search for lower electronic states, 2 runs (76 to 80 atoms): 44 to 119 s each on 16 vCPUs (AMD EPYC).", "RPBE single point on a slab in our DFT code, with a search for lower electronic states, 2 runs (76 to 80 atoms): 33 s each on 16 vCPUs (AMD EPYC).", "rev-vdW-DF2 force constants of an adsorbate by finite differences in our DFT code (80 atoms): 958 s on 16 vCPUs (Intel Xeon)."]}